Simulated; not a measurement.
{"formula": "Cr3P", "space_group": "I-4", "property": "electric field gradients and quadrupole couplings", "method": {"name": "r²SCAN", "program": "dft", "known_error": "In our tests on 74 crystals, none a known magnet or with a U, 83 quadrupole couplings lay typically 10% from the measured ones, but small ones can be far off, and in four salts with nearly degenerate d orbitals Fe's Mössbauer splittings were mostly 1.6 to 3 times too large."}, "notes": ["The gradients are for atoms at rest. Vzz is the tensor's principal value of largest size. A coupling is the size of eQVzz/h, for the isotope's tabulated quadrupole moment Q (Stone, IAEA, INDC(NDS)-0833, 2021). A site's number counts its element's sites in the structure's order.", "The remaining notes are on the crystal's structure and ground state.", "r²SCAN puts the magnetic metals Cr, Fe and Co too low in energy beside many of their compounds, so one that has been made can seem unstable, most of all where that element is among its competing phases.", "A non-collinear magnetic order, of which none was calculated, may be lower.", "r²SCAN can give a metal moments that are too large, or that the real one lacks, and can choose the wrong order.", "r²SCAN's large moments on Cr made several metals' volumes over 5% too large in our tests."], "caution": "Some of these results are doubtful; see the notes after them.", "values": {"sites": {"Cr1": {"Vzz_1e21_V_per_m2": -2.17, "asymmetry": 0.63, "isotope": "53Cr", "quadrupole_coupling_size_MHz": 7.86, "highest_NQR_line_MHz": 4.18}, "Cr2": {"Vzz_1e21_V_per_m2": 2.26, "asymmetry": 0.92, "isotope": "53Cr", "quadrupole_coupling_size_MHz": 8.22, "highest_NQR_line_MHz": 4.65}, "Cr3": {"Vzz_1e21_V_per_m2": 3.06, "asymmetry": 0.39, "isotope": "53Cr", "quadrupole_coupling_size_MHz": 11.1, "highest_NQR_line_MHz": 5.69}, "P": {"Vzz_1e21_V_per_m2": 1.7, "asymmetry": 0.12}}}, "structure": {"cell": {"a": 9.484, "c": 4.594}, "sites": [["Cr", "8g", 0.0325, 0.1378, 0.259], ["Cr", "8g", 0.0782, 0.6071, 0.4944], ["Cr", "8g", 0.1666, 0.7157, 0.0235], ["P", "8g", 0.0482, 0.2027, 0.7572]], "relaxed_in": "r²SCAN", "starting_structure": "a calculated one from the Materials Project"}, "ground_state": {"method": "r²SCAN", "program": "dft", "energy_above_hull_meV_per_atom": 49, "magnetic_order": "antiferromagnetic"}, "notes_on_the_results": {"notes": ["By Löwdin's projections, Cr1's d orbitals hold 5.20 electrons, and dxy + dx²−y² − (dxz + dyz)/2 − dz² is −0.06, with z along the axis of Vzz; Cr2's d orbitals hold 5.06 electrons, and dxy + dx²−y² − (dxz + dyz)/2 − dz² is +0.06, with z along the axis of Vzz; Cr3's d orbitals hold 5.11 electrons, and dxy + dx²−y² − (dxz + dyz)/2 − dz² is +0.07, with z along the axis of Vzz. These counts move charge from anions to cations, so they compare only between sites with like neighbours, and to about 0.03 electron. A positive imbalance makes Vzz more positive, but uneven p orbitals, which aren't counted, often outweigh it.", "At P, a coarser mesh of k-points may change the gradient by up to a quarter, or by 0.04 × 10²¹ V/m² where it is small.", "The gradients are those of the magnetic state, whose order, uneven filling of the orbitals or slight distortion can give a site a gradient or an asymmetry that the structure's symmetry forbids. Where it makes a site's atoms differ, the largest is given. Vzz runs from −2.17 to +1.95 at Cr1, from −2.09 to +2.26 at Cr2, from +1.82 to +3.06 at Cr3 and from +1.27 to +1.70 at P. An NQR line leaves out the hyperfine field of that order, which would split it.", "Where the asymmetry is near 1, Vzz's sign and axis say little.", "The remaining notes are on the crystal's structure and ground state.", "In its magnetic order, a distortion shifts atoms by up to 0.04 Å, which is averaged out in the structure that is given."]}, "run_times": {"this_property": ["r²SCAN single point with electric field gradients, 2 runs (16 atoms, spin-polarised): 4.9 min (450 k-points) and 7.6 min (900 k-points) on 16 vCPUs.", "r²SCAN single point (16 atoms, 450 k-points, spin-polarised): 3.8 min on 16 vCPUs (AMD EPYC).", "Together these used 4.4 vCPU-hours."]}}